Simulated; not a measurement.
{"formula": "Na4BaBi2", "space_group": "R-3m", "property": "electric field gradients and quadrupole couplings", "method": {"name": "r²SCAN+rVV10", "program": "dft", "known_error": "In our tests on 74 crystals, 83 quadrupole couplings of various elements lay typically 10% from the measured ones, and within 25% four times in five, though small ones can be far off."}, "notes": ["The gradients are for atoms at rest. Vzz is the tensor's principal value of largest size. A coupling is the size of eQVzz/h, for the isotope's tabulated quadrupole moment Q (Stone, IAEA, INDC(NDS)-0833, 2021, and for Bi arXiv:2503.19488). A site's number counts its element's sites in the structure's order. The gradients are calculated with harder PAW data than usual, which can change the gradients at elements other than Bi by about a tenth.", "Spin–orbit coupling is left out, which can move the gradients at and beside Bi. In our tests it moved some heavy elements' by next to nothing, and Bi's in Bi₂Se₃ by over half.", "The remaining notes are on the crystal's structure and ground state.", "The ground state's two gaps alone don't show whether spin–orbit coupling has inverted the bands.", "Without spin–orbit coupling, the gap in r²SCAN+rVV10 of a compound of Pb, Bi or Po can be far wider than the real one, as it is in PbTe and Bi₂Te₃.", "With spin–orbit coupling a gap in r²SCAN+rVV10 is usually too narrow, unless the bands are inverted, so it needn't be nearer the real one than the gap without."], "structure": {"cell": {"a": 5.356, "c": 27.536}, "sites": [["Na", "6c", 0, 0, 0.1379], ["Na", "6c", 0, 0, 0.4188], ["Ba", "3a", 0, 0, 0], ["Bi", "6c", 0, 0, 0.2551]], "relaxed_in": "r²SCAN+rVV10", "starting_structure": "a calculated one from the Alexandria database"}, "values": {"sites": {"Na1": {"Vzz_1e21_V_per_m2": -0.62, "asymmetry": 0.0, "isotope": "23Na", "quadrupole_coupling_size_MHz": 1.55, "highest_NQR_line_MHz": 0.776}, "Na2": {"Vzz_1e21_V_per_m2": 1.86, "asymmetry": 0.0, "isotope": "23Na", "quadrupole_coupling_size_MHz": 4.68, "highest_NQR_line_MHz": 2.34}, "Ba": {"Vzz_1e21_V_per_m2": 0.99, "asymmetry": 0.0, "isotope": "137Ba", "quadrupole_coupling_size_MHz": 5.65, "highest_NQR_line_MHz": 2.83}, "Bi": {"Vzz_1e21_V_per_m2": 6.72, "asymmetry": 0.0, "Vzz_axis": "along c (towards a neighbouring Na)", "isotope": "209Bi", "quadrupole_coupling_size_MHz": 68.6, "highest_NQR_line_MHz": 11.4}}}, "ground_state": {"method": "r²SCAN+rVV10", "program": "dft", "energy_above_hull_meV_per_atom": 13, "magnetic_order": "none"}, "notes_on_the_results": {"notes": ["By Löwdin's projections, Bi's p orbital along the axis of Vzz holds 1.49 electrons, and the two across it 1.49 each on average. These counts move charge from anions to cations, so they compare only between sites with like neighbours, and to about 0.03 electron. In our tests an imbalance of under 0.2 electron followed the gradient poorly."]}, "run_times": {"this_property": ["r²SCAN+rVV10 single point with electric field gradients (7 atoms, 196 k-points, 800 eV cutoff): 44 s on 4 vCPUs (Intel Xeon).", "r²SCAN+rVV10 single point (7 atoms, 196 k-points): 16 s on 4 vCPUs (Intel Xeon).", "Together these used 4.0 vCPU-minutes."]}}